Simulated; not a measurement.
{"formula": "Mg2InGa", "space_group": "P4/mmm", "property": "electric field gradients and quadrupole couplings", "method": {"name": "r²SCAN", "program": "dft", "known_error": "In our tests on 74 crystals, 83 quadrupole couplings of various elements lay typically 10% from the measured ones, and within 25% four times in five, though small ones can be far off."}, "notes": ["The gradients are for atoms at rest. Vzz is the tensor's principal value of largest size. A coupling is the size of eQVzz/h, for the isotope's tabulated quadrupole moment Q (Stone, IAEA, INDC(NDS)-0833, 2021).", "Spin–orbit coupling is left out, which can move the gradients at and beside In. In our tests it moved some heavy elements' by next to nothing, and Bi's in Bi₂Se₃ by over half."], "caution": "Some of these results are doubtful; see the notes after them.", "values": {"sites": {"Mg": {"Vzz_1e21_V_per_m2": -0.14, "asymmetry": 0.56, "isotope": "25Mg", "quadrupole_coupling_size_MHz": 0.654, "highest_NQR_line_MHz": 0.186}, "In": {"Vzz_1e21_V_per_m2": -4.89, "asymmetry": 0.0, "isotope": "115In", "quadrupole_coupling_size_MHz": 91.2, "highest_NQR_line_MHz": 15.2}, "Ga": {"Vzz_1e21_V_per_m2": -2.71, "asymmetry": 0.0, "Vzz_axis": "along c", "isotope": "69Ga", "quadrupole_coupling_size_MHz": 11.2, "highest_NQR_line_MHz": 5.61}}}, "structure": {"cell": {"a": 4.418, "c": 4.223}, "sites": [["Mg", "2e", 0, 0.5, 0.5], ["In", "1a", 0, 0, 0], ["Ga", "1c", 0.5, 0.5, 0]], "relaxed_in": "r²SCAN", "starting_structure": "a calculated one from the Alexandria database"}, "ground_state": {"method": "r²SCAN", "program": "dft", "energy_above_hull_meV_per_atom": 41, "magnetic_order": "none"}, "notes_on_the_results": {"notes": ["By Löwdin's projections, Ga's p orbital along the axis of Vzz holds 1.13 electrons, and the two across it 0.84 each on average. These counts move charge from anions to cations, so they compare only between sites with like neighbours, and to about 0.03 electron. In our tests such counts followed large changes of a gradient, but not always those of about 10%.", "At Mg and In, a coarser mesh of k-points may change the gradient by up to a quarter, or by 0.04 × 10²¹ V/m² where it is small."]}, "run_times": {"this_property": ["r²SCAN single point with electric field gradients (4 atoms, 11,664 k-points): 17 s on 16 vCPUs (Intel Xeon).", "r²SCAN single point with electric field gradients (4 atoms, 4,732 k-points): 36 s on 4 vCPUs (Intel Xeon).", "r²SCAN single point (4 atoms, 2,592 k-points): 19 s on 4 vCPUs (Intel Xeon).", "Together these used 8.2 vCPU-minutes."]}}